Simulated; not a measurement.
{"formula": "PuSb", "space_group": "P4/mmm", "property": "optical response and colour of a metal", "method": {"name": "r²SCAN+rVV10", "program": "dft", "known_error": "In our tests on 21 metals, its reflectance near 633 nm missed the measured one by 4 percentage points in the median, but by 19 to 28 in copper, TiN and AuAl₂, and in an earlier test by 38 in VN."}, "notes": ["The spectrum is that of independent particles, without local fields or spin–orbit coupling. The free electrons' damping isn't calculated, but taken as 0.1 eV. The transitions between bands are smeared by 0.1 eV, and their lifetimes, which would smooth peaks and dips, are left out.", "A reflectance is a flat surface's at normal incidence, and the colour is that of its mirror reflection in daylight. They and ε are means over polarisations. The film is free-standing and has that mean ε, and the sunlight is AM1.5G. The sphere is far smaller than the wavelength, and a value for a range is a mean over photon energy. The dip is the lowest clear local minimum from 390 to 750 nm, and its place is only rough.", "These are the figures of the magnetic order that is given, and can change much with that order. The plasma energy and colour can be far off if the moments are false. Correlation, which makes the electrons of a narrow f band heavier, is left out, so the real plasma energies are probably lower. r²SCAN+rVV10 misplaces the f levels of Pu, so the transitions from or to them are unreliable.", "The lowest plasmon is taken as the first energy at which ε₁ rises through zero with an ε₂ under 2, or under 5 if that zero is sharp. The strongest peak of energy loss can lie far higher. Over 8 eV ε₁ often grazes zero, so the plasmon can be many eV wide, and another zero could have counted. Its energy hasn't been tested against measurement.", "The remaining notes are on the crystal's structure and ground state.", "A partly filled 5f shell has several states in r²SCAN, and a calculation can end in one that is up to 0.1 eV per atom above the lowest, with another gap and another ranking of the magnetic orders. In our tests, r²SCAN's volumes for metals with moments on plutonium ran from 6% too small to 10% too large. An order of the 5f electrons can distort a crystal far more here than it really does: in our tests it strained a cubic one by 3.5%.", "The ground state's moments on plutonium are the spins alone, without the orbital moments that spin–orbit coupling brings. The real moments on plutonium, and their order, may be quite different, and in many such metals they vanish.", "DFT can miss strong correlation in the 5f bands of plutonium, so the real states at the Fermi level may be quite different.", "r²SCAN+rVV10 can give a metal moments that are too large, or that the real one lacks, and can choose the wrong order."], "caution": "The crystal's structure or ground state is in some doubt; see the notes after the results.", "values": {"unscreened_plasma_energy_of_free_electrons_eV": 2.11, "least_unscreened_plasma_energy_over_polarisations_eV": 1.94, "polarisation_of_plasmon_and_onset": "across c", "lowest_plasmon_eV": 14.42, "interband_onset_eV": null, "reflectance_percent": {"450 nm": 34, "550 nm": 47, "633 nm": 52, "650 nm": 52}, "permittivity_at_633_nm": {"ε1": 0.62, "ε2": 19}, "dip_in_reflectance": {"wavelength_nm": 450, "reflectance_percent": 34}, "interband_ε2": {"0.5 eV": 33, "0.75 eV": 26, "1 eV": 24, "1.25 eV": 23, "1.5 eV": 25, "2 eV": 18, "3 eV": 10, "5 eV": 12}, "colour_CIELAB": {"L*": 74, "a*": 1, "b*": 14, "C*": 14}, "sunlight_absorbed_by_an_opaque_piece_percent": 51, "daylight_through_a_10_nm_film_percent": 32, "width_of_hyperbolic_range_eV": 0.0, "absorption_of_a_small_sphere_in_water_um2_per_um3": {"400 to 700 nm": 15, "700 to 1350 nm": 4.5}, "mean_interband_ε2_from_800_to_2500_nm": 25}, "structure": {"cell": {"a": 3.708, "c": 3.941}, "sites": [["Pu", "1a", 0, 0, 0], ["Sb", "1d", 0.5, 0.5, 0.5]], "relaxed_in": "r²SCAN+rVV10", "starting_structure": "a calculated one from the Materials Project"}, "ground_state": {"method": "r²SCAN+rVV10", "program": "dft", "energy_above_hull_meV_per_atom": 95, "magnetic_order": "antiferromagnetic"}, "notes_on_the_results": {"notes": ["The free electrons' plasma energy is 2.11 eV (2.2 across c and 1.9 along c). The plasmon is given for light polarised across c, where the crystal conducts best. That polarisation's ε₁ first rises through zero at 0.32 eV, but with an ε₂ of 56 that is too damped to count as a plasmon. The lowest zero that is sharp, or has little loss, is the plasmon at 14.42 eV.", "Up to 8 eV, the mean ε₂ of the transitions between bands has a local peak of 15 at 3.4 eV. For light polarised across c, the ε₂ of the transitions between bands is already over 1 at 0.3 eV, the lowest energy that is looked at, so no onset is given. A clear window, in which it stays under 1 just above the plasmon, is looked for only where the plasmon lies under 5 eV.", "At 633 nm, by axis, ε is −0.54 + 21i across c and 2.9 + 14i along c. Depending on the polarisation, it reflects 55% across c and 45% along c, a contrast of 10 points.", "Between 0.5 and 5 eV, a small sphere of it in water absorbs with its most prominent peak at 2.52 eV, where its cross-section for each volume is 21 μm² per μm³ and ε is 0.54 + 10i for the polarisation that absorbs most. By 5 eV that cross-section has risen further, to 42. The sphere's plasmon needs ε₁ near −3.5 and a small ε₂.", "From 1.92 eV to 2.47 eV, ε₁ is negative for one polarisation and positive for another, and that is the widest of several such stretches. But to count as hyperbolic it has to be larger in size than ε₂ in both, and no such range is 0.05 eV wide. Within that stretch it comes nearest at 2.20 eV, where ε is −2.4 + 15i across c and 3.0 + 12i along c.", "The remaining notes are on the crystal's structure and ground state.", "The crystal's relaxation began in space group Pm-3m with 2 atoms in the primitive cell, and didn't keep that symmetry.", "The crystal lies 95 meV per atom above another structure of this formula, a measured one (COD 1537951) in space group Fm-3m.", "Spin–orbit coupling takes the ground state's density of states at the Fermi level from 0.78 to 1.49 per eV per atom. So large a change may come from a sharp peak, and is then unreliable."]}, "run_times": {"this_property": ["r²SCAN+rVV10 single point with independent-particle optics (4 atoms, 1,960 k-points, 55 empty bands, k·p interpolation between the k-points, spin-polarised): 3.7 min on 16 vCPUs (AMD EPYC)."]}}